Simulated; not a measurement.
{"formula": "La2Ga2Ge", "space_group": "Cmcm", "property": "magnetic moments under pressure", "method": {"name": "r²SCAN, from cells of slightly less and more volume with the shape and atoms relaxed, at 0 K", "program": "dft", "known_error": "In our tests of r²SCAN on three strongly magnetic metals, the net moment's fall with pressure was within 12% of the measured one in two of them, but three times too small in YFe₂, and in 29 crystals whose d ln m/d ln V was 1 or more, another meta-GGA found no magnetic order in half, and typically differed by a factor of two in the rest."}, "notes": ["The remaining notes are on the crystal's structure and ground state.", "r²SCAN can give a metal moments that are too large, or that the real one lacks, and can choose the wrong order."], "caution": "The crystal's structure or ground state is in some doubt; see the notes after the results.", "structure": {"cell": {"a": 4.233, "b": 26.473, "c": 4.47}, "sites": [["La", "4c", 0, 0.0719, 0.25], ["La", "4c", 0, 0.7034, 0.25], ["Ga", "4c", 0, 0.3841, 0.25], ["Ga", "4c", 0, 0.4777, 0.25], ["Ge", "4c", 0, 0.8282, 0.25]], "relaxed_in": "r²SCAN", "starting_structure": "a guess, made by putting other elements into another crystal's structure, and relaxing or resizing it with learned potentials"}, "values": {"log_moment_slope_with_log_volume": -0.34, "hydrostatic_bulk_modulus_GPa": 69.0}, "ground_state": {"method": "r²SCAN", "program": "dft", "energy_above_hull_meV_per_atom": 10, "magnetic_order": "antiferromagnetic", "kind_of_order_is_decided_in_this_method": false}, "notes_on_the_results": {"notes": ["With 2% less and more volume (steps of 0.02 in ln V), and the shape and atoms relaxed, in the same magnetic order, the pressure changes by +1.44 and −1.32 GPa, which is a bulk modulus of 69.0 GPa. Each 1% of volume changes a by 0.36%, b by 0.30% and c by 0.34%.", "The integral of the spin density's size, which is 0.12 μB per atom, changes by +0.65% when squeezed and by −0.73% when stretched, so d ln m/d ln V is −0.34.", "The remaining notes are on the crystal's structure and ground state.", "The magnetic order is undecided, since the lowest states are too close to rank with confidence."]}, "run_times": {"this_property": ["r²SCAN relaxation in a fixed cell, 6 runs (20 atoms, 180 k-points, spin-polarised): from 57 s (1 step) to 2.3 min (4 steps) on 16 vCPUs (AMD EPYC), summing to 10 min."]}}